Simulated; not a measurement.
{"series": "Responses to fields and strains: Wurtzites, in a cell of 48 formula units, as a film at +3% strain", "what_changes": "the host", "about": "These values are gathered from the members' own records, and the series may have further members that aren't given here. A pair of members is compared in the methods that have both. The methods disagree on it if two put it in opposite orders, each by more than any stated margin, and it's otherwise too close to tell if one is within that margin. Signs are counted likewise. A percentage is null where the mean size is within the margin. Agreement between methods doesn't show that they're right.", "quantities": [{"quantity": "the wurtzite phase's static permittivity along c", "methods_and_checks": [{"for": ["AlN"], "about": "DFT, for one domain at 0 K, from structures that the learned potential PET-MAD proposed. Each functional has its own relaxations. Against measurements, the static permittivity of stress-free cells in r²SCAN+rVV10 had errors of −35 to +15% (9 values) in AlN and its alloys."}, {"for": ["GaN"], "about": "DFT, for one domain at 0 K, from structures that the learned potential PET-MAD proposed. Each functional has its own relaxations. Against measurements, the static permittivity of stress-free cells in r²SCAN+rVV10 had errors of +0 to +1% (2 values) in GaN."}, {"for": ["ZnO"], "about": "DFT, for one domain at 0 K, from structures that the learned potential PET-MAD proposed. Each functional has its own relaxations. Against measurements, the static permittivity of stress-free cells in r²SCAN+rVV10 had errors of +12 to +18% (2 values) in ZnO and its alloys."}], "members": [{"member": "AlN", "r²SCAN+rVV10": 9.77, "r²SCAN": 9.76, "PBEsol": 10.56, "LDA": 10.27}, {"member": "GaN", "r²SCAN+rVV10": 10.91, "r²SCAN": 10.96, "PBEsol": 11.63, "LDA": 11.11}, {"member": "ZnO", "r²SCAN+rVV10": 10.43, "r²SCAN": 10.49, "PBEsol": 11.67, "LDA": 10.9}], "agreement": {"margin": 0.05, "all methods": {"on_each_member's_sign": {"agree": 3, "disagree": 0}, "on_each_pair's_order": {"agree": 2, "disagree": 0, "too_close_to_tell": 1}}, "r²SCAN against r²SCAN+rVV10": {"on_each_member's_sign": {"agree": 3, "disagree": 0}, "on_each_pair's_order": {"agree": 3, "disagree": 0}, "mean_difference": 0.0333, "mean_absolute_difference_as_percent_of_the_mean_size": 0.4, "mean_absolute_difference_in_changes_between_members_as_percent_of_their_mean_size": 6.1}, "PBEsol against r²SCAN+rVV10": {"on_each_member's_sign": {"agree": 3, "disagree": 0}, "on_each_pair's_order": {"agree": 2, "disagree": 0, "too_close_to_tell": 1}, "mean_difference": 0.917, "mean_absolute_difference_as_percent_of_the_mean_size": 8.8, "mean_absolute_difference_in_changes_between_members_as_percent_of_their_mean_size": 45.6}, "LDA against r²SCAN+rVV10": {"on_each_member's_sign": {"agree": 3, "disagree": 0}, "on_each_pair's_order": {"agree": 3, "disagree": 0}, "mean_difference": 0.39, "mean_absolute_difference_as_percent_of_the_mean_size": 3.8, "mean_absolute_difference_in_changes_between_members_as_percent_of_their_mean_size": 26.3}}}, {"quantity": "the wurtzite phase's e33, in C/m²", "methods_and_checks": [{"for": ["AlN"], "about": "DFT, for one domain at 0 K, from structures that the learned potential PET-MAD proposed. Each functional has its own relaxations. Against measurements, the constants e of stress-free cells in r²SCAN+rVV10 had errors of −13 to +24% (14 values) in AlN and its alloys."}, {"for": ["GaN"], "about": "DFT, for one domain at 0 K, from structures that the learned potential PET-MAD proposed. Each functional has its own relaxations. This quantity wasn't checked against measurements in GaN."}, {"for": ["ZnO"], "about": "DFT, for one domain at 0 K, from structures that the learned potential PET-MAD proposed. Each functional has its own relaxations. Against measurements, the constants e of stress-free cells in r²SCAN+rVV10 had errors of +9 to +43% (3 values) in ZnO and its alloys."}], "members": [{"member": "AlN", "r²SCAN+rVV10": 2.13, "r²SCAN": 2.08, "PBEsol": 2.25, "LDA": 2.32}, {"member": "GaN", "r²SCAN+rVV10": 1.14, "r²SCAN": 1.08, "PBEsol": 1.1, "LDA": 1.15}, {"member": "ZnO", "r²SCAN+rVV10": 1.83, "r²SCAN": 1.77, "PBEsol": 1.71, "LDA": 1.79}], "agreement": {"margin": 0.015, "all methods": {"on_each_member's_sign": {"agree": 3, "disagree": 0}, "on_each_pair's_order": {"agree": 3, "disagree": 0}}, "r²SCAN against r²SCAN+rVV10": {"on_each_member's_sign": {"agree": 3, "disagree": 0}, "on_each_pair's_order": {"agree": 3, "disagree": 0}, "mean_difference": -0.0567, "mean_absolute_difference_as_percent_of_the_mean_size": 3.3, "mean_absolute_difference_in_changes_between_members_as_percent_of_their_mean_size": 1.0}, "PBEsol against r²SCAN+rVV10": {"on_each_member's_sign": {"agree": 3, "disagree": 0}, "on_each_pair's_order": {"agree": 3, "disagree": 0}, "mean_difference": -0.0133, "mean_absolute_difference_as_percent_of_the_mean_size": 5.5, "mean_absolute_difference_in_changes_between_members_as_percent_of_their_mean_size": 24.2}, "LDA against r²SCAN+rVV10": {"on_each_member's_sign": {"agree": 3, "disagree": 0}, "on_each_pair's_order": {"agree": 3, "disagree": 0}, "mean_difference": 0.0533, "mean_absolute_difference_as_percent_of_the_mean_size": 4.7, "mean_absolute_difference_in_changes_between_members_as_percent_of_their_mean_size": 23.2}}}, {"quantity": "the wurtzite phase's d33 with its plane clamped, in pm/V", "methods_and_checks": [{"for": ["AlN"], "about": "DFT, for one domain at 0 K, from structures that the learned potential PET-MAD proposed. Each functional has its own relaxations. Against measurements, the constants d of stress-free cells in r²SCAN+rVV10 had errors of −22 to +28% (9 values) in AlN and its alloys."}, {"for": ["GaN"], "about": "DFT, for one domain at 0 K, from structures that the learned potential PET-MAD proposed. Each functional has its own relaxations. This quantity wasn't checked against measurements in GaN."}, {"for": ["ZnO"], "about": "DFT, for one domain at 0 K, from structures that the learned potential PET-MAD proposed. Each functional has its own relaxations. Against measurements, the constants d of stress-free cells in r²SCAN+rVV10 had errors of +71 to +122% (2 values) in ZnO and its alloys."}], "members": [{"member": "AlN", "r²SCAN+rVV10": 7.27, "r²SCAN": 7.08, "PBEsol": 8.55, "LDA": 8.44}, {"member": "GaN", "r²SCAN+rVV10": 3.33, "r²SCAN": 3.19, "PBEsol": 3.39, "LDA": 3.33}, {"member": "ZnO", "r²SCAN+rVV10": 11.49, "r²SCAN": 11.07, "PBEsol": 10.74, "LDA": 10.22}], "agreement": {"margin": 0.05, "all methods": {"on_each_member's_sign": {"agree": 3, "disagree": 0}, "on_each_pair's_order": {"agree": 3, "disagree": 0}}, "r²SCAN against r²SCAN+rVV10": {"on_each_member's_sign": {"agree": 3, "disagree": 0}, "on_each_pair's_order": {"agree": 3, "disagree": 0}, "mean_difference": -0.25, "mean_absolute_difference_as_percent_of_the_mean_size": 3.4, "mean_absolute_difference_in_changes_between_members_as_percent_of_their_mean_size": 3.4}, "PBEsol against r²SCAN+rVV10": {"on_each_member's_sign": {"agree": 3, "disagree": 0}, "on_each_pair's_order": {"agree": 3, "disagree": 0}, "mean_difference": 0.197, "mean_absolute_difference_as_percent_of_the_mean_size": 9.5, "mean_absolute_difference_in_changes_between_members_as_percent_of_their_mean_size": 24.9}, "LDA against r²SCAN+rVV10": {"on_each_member's_sign": {"agree": 3, "disagree": 0}, "on_each_pair's_order": {"agree": 3, "disagree": 0}, "mean_difference": -0.0333, "mean_absolute_difference_as_percent_of_the_mean_size": 11.0, "mean_absolute_difference_in_changes_between_members_as_percent_of_their_mean_size": 29.9}}}, {"quantity": "the wurtzite phase's thickness coupling kt², in %", "methods_and_checks": [{"for": ["AlN"], "about": "DFT, for one domain at 0 K, from structures that the learned potential PET-MAD proposed. Each functional has its own relaxations. Against measurements, the coupling of stress-free cells in r²SCAN+rVV10 had errors of −4 to +94% (7 values) in AlN and its alloys."}, {"for": ["GaN"], "about": "DFT, for one domain at 0 K, from structures that the learned potential PET-MAD proposed. Each functional has its own relaxations. This quantity wasn't checked against measurements in GaN."}, {"for": ["ZnO"], "about": "DFT, for one domain at 0 K, from structures that the learned potential PET-MAD proposed. Each functional has its own relaxations. This quantity wasn't checked against measurements in ZnO."}], "members": [{"member": "AlN", "r²SCAN+rVV10": 15.2, "r²SCAN": 14.6, "PBEsol": 17.1, "LDA": 17.7}, {"member": "GaN", "r²SCAN+rVV10": 3.8, "r²SCAN": 3.4, "PBEsol": 3.5, "LDA": 3.8}, {"member": "ZnO", "r²SCAN+rVV10": 18.6, "r²SCAN": 17.5, "PBEsol": 15.1, "LDA": 15.9}], "agreement": {"margin": 0.15, "all methods": {"on_each_member's_sign": {"agree": 3, "disagree": 0}, "on_each_pair's_order": {"agree": 2, "disagree": 1}}, "r²SCAN against r²SCAN+rVV10": {"on_each_member's_sign": {"agree": 3, "disagree": 0}, "on_each_pair's_order": {"agree": 3, "disagree": 0}, "mean_difference": -0.7, "mean_absolute_difference_as_percent_of_the_mean_size": 5.6, "mean_absolute_difference_in_changes_between_members_as_percent_of_their_mean_size": 4.7}, "PBEsol against r²SCAN+rVV10": {"on_each_member's_sign": {"agree": 3, "disagree": 0}, "on_each_pair's_order": {"agree": 2, "disagree": 1}, "mean_difference": -0.633, "mean_absolute_difference_as_percent_of_the_mean_size": 15.2, "mean_absolute_difference_in_changes_between_members_as_percent_of_their_mean_size": 36.5}, "LDA against r²SCAN+rVV10": {"on_each_member's_sign": {"agree": 3, "disagree": 0}, "on_each_pair's_order": {"agree": 2, "disagree": 1}, "mean_difference": -0.0667, "mean_absolute_difference_as_percent_of_the_mean_size": 13.8, "mean_absolute_difference_in_changes_between_members_as_percent_of_their_mean_size": 35.1}}}, {"quantity": "the wurtzite phase's C33, in GPa", "methods_and_checks": [{"for": ["AlN"], "about": "DFT, for one domain at 0 K, from structures that the learned potential PET-MAD proposed. Each functional has its own relaxations. Against measurements, the stiffness of stress-free cells in r²SCAN+rVV10 had errors of −16 to +14% (19 values) in AlN and its alloys."}, {"for": ["GaN"], "about": "DFT, for one domain at 0 K, from structures that the learned potential PET-MAD proposed. Each functional has its own relaxations. Against measurements, the stiffness of stress-free cells in r²SCAN+rVV10 had errors of −2 to +5% (5 values) in GaN."}, {"for": ["ZnO"], "about": "DFT, for one domain at 0 K, from structures that the learned potential PET-MAD proposed. Each functional has its own relaxations. Against measurements, the stiffness of stress-free cells in r²SCAN+rVV10 had errors of −19 to +14% (5 values) in ZnO and its alloys."}], "members": [{"member": "AlN", "r²SCAN+rVV10": 293.0, "r²SCAN": 294.0, "PBEsol": 264.0, "LDA": 275.0}, {"member": "GaN", "r²SCAN+rVV10": 343.0, "r²SCAN": 340.0, "PBEsol": 324.0, "LDA": 347.0}, {"member": "ZnO", "r²SCAN+rVV10": 160.0, "r²SCAN": 160.0, "PBEsol": 159.0, "LDA": 175.0}], "agreement": {"margin": 1.5, "all methods": {"on_each_member's_sign": {"agree": 3, "disagree": 0}, "on_each_pair's_order": {"agree": 3, "disagree": 0}}, "r²SCAN against r²SCAN+rVV10": {"on_each_member's_sign": {"agree": 3, "disagree": 0}, "on_each_pair's_order": {"agree": 3, "disagree": 0}, "mean_difference": -0.667, "mean_absolute_difference_as_percent_of_the_mean_size": 0.5, "mean_absolute_difference_in_changes_between_members_as_percent_of_their_mean_size": 2.2}, "PBEsol against r²SCAN+rVV10": {"on_each_member's_sign": {"agree": 3, "disagree": 0}, "on_each_pair's_order": {"agree": 3, "disagree": 0}, "mean_difference": -16.3, "mean_absolute_difference_as_percent_of_the_mean_size": 6.2, "mean_absolute_difference_in_changes_between_members_as_percent_of_their_mean_size": 15.3}, "LDA against r²SCAN+rVV10": {"on_each_member's_sign": {"agree": 3, "disagree": 0}, "on_each_pair's_order": {"agree": 3, "disagree": 0}, "mean_difference": 0.333, "mean_absolute_difference_as_percent_of_the_mean_size": 4.6, "mean_absolute_difference_in_changes_between_members_as_percent_of_their_mean_size": 18.0}}}]}